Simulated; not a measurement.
{"formula": "Zr4Ni3Al16", "space_group": "P4/mmm", "property": "Bader charges", "method": {"name": "r²SCAN, with Bader's analysis of the density", "program": "our DFT code", "known_error": "In our tests on over 100 crystals, our DFT code's and VASP's mean charges of an element differed by 0.01 e in the median, and by about 0.3 e at most, in perchlorates, where our DFT code's match a calculation with all the electrons."}, "notes": ["Sites are numbered by element in the order of the structure's list, and are given only where an element's atoms differ by 0.05 e or more.", "A Bader charge is not an oxidation state: in a salt it's usually smaller, and in an alloy it also counts how the atoms share the space.", "Our own script averages the atoms' charges, and gives any maximum of the density on a bond between two like atoms of a non-metal or metalloid to those atoms.", "Electrons between the atoms, as in an electride, count as an atom's unless the density has a maximum there."], "structure": {"cell": {"a": 5.869, "c": 10.814}, "sites": [["Zr", "4i", 0, 0.5, 0.1886], ["Ni", "1a", 0, 0, 0], ["Ni", "2e", 0, 0.5, 0.5], ["Al", "2g", 0, 0, 0.216], ["Al", "2h", 0.5, 0.5, 0.196], ["Al", "4j", 0.2772, 0.2772, 0], ["Al", "8r", 0.2544, 0.2544, 0.379]], "relaxed_in": "r²SCAN", "starting_structure": "a calculated one from the Alexandria database"}, "values": {"mean_charges_e": {"Zr": 1.01, "Ni": -3.32, "Al": 0.37}, "charges_of_unlike_sites_e": {"Ni1": -3.11, "Ni2": -3.43, "Al1": -0.09, "Al2": -0.19, "Al3": 0.08, "Al4": 0.77}, "mean_basin_volumes_Å3": {"Zr": 16.2, "Ni": 26.8, "Al": 14.2}}, "ground_state": {"method": "r²SCAN", "program": "our DFT code", "energy_above_hull_meV_per_atom": 83, "magnetic_order": "none"}, "run_times": {"this_property": ["Our DFT code, r²SCAN single point with Bader charges (23 atoms, 294 k-points): 19 s on 16 vCPUs (AMD EPYC)."]}}